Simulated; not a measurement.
{"formula": "RuOF2", "space_group": "Immm", "property": "effective masses", "method": {"name": "r²SCAN+rVV10 without spin–orbit coupling or phonons, as the bare bands' conductivity masses, averaged over each edge's carriers at 300 K", "program": "The DFT code and BoltzTraP2 26.3.1", "known_error": "We have no test on magnets, whose masses depend strongly on the functional."}, "notes": ["The layers lie in the ab plane.", "A carrier's mass is the harmonic mean over directions.", "The distance to the next band is the least at one k-point, among the states within 0.1 eV of the edge.", "The moments are held in their order, which a real crystal may have lost at 300 K. Another order, even of nearly the same energy, can halve or double a heavy mass.", "Values are capped at 50 mₑ. A heavier mass is only rough, and the interpolation's noise can make it far too light.", "The remaining notes are on the crystal's structure and ground state.", "Without a U, the gap in r²SCAN+rVV10 of a compound with moments on an open d shell can be several times too narrow.", "r²SCAN+rVV10 can choose the wrong magnetic order, or give one to a crystal that really has none."], "caution": "Some of these results are doubtful; see the notes after them.", "values": {"electron_mass_mₑ": 0.49, "electron_masses_by_direction_mₑ": {"along b": 0.16, "along a": 14, "along c": "over 50"}, "electron_mass_within_layers_mₑ": 0.33, "electron_density_of_states_mass_mₑ": 6.4, "effective_density_of_conduction_states_at_300_K_per_cm3": 4.1e+20, "distance_to_the_next_conduction_band_of_its_spin_eV": 0.04, "hole_mass_mₑ": 0.43, "hole_masses_by_direction_mₑ": {"along b": 0.15, "along c": 16, "along a": 20}, "hole_mass_within_layers_mₑ": 0.29, "hole_density_of_states_mass_mₑ": 4.8, "effective_density_of_valence_states_at_300_K_per_cm3": 2.6e+20, "distance_to_the_next_valence_band_of_its_spin_eV": 0.04}, "structure": {"cell": {"a": 3.139, "b": 3.636, "c": 8.354}, "sites": [["Ru", "2a", 0, 0, 0], ["O", "2d", 0.5, 0, 0.5], ["F", "4j", 0.5, 0, 0.1519]], "relaxed_in": "r²SCAN+rVV10", "starting_structure": "a calculated one from the Open Quantum Materials Database"}, "ground_state": {"method": "r²SCAN+rVV10", "program": "dft", "energy_above_hull_meV_per_atom": 32, "magnetic_order": "antiferromagnetic"}, "notes_on_the_results": {"notes": ["Electrons: 0.16 mₑ along b, 13.9 along a and 61 along c, with a harmonic mean of 0.49. Within the layers the mass runs from 0.16 mₑ along b to 13.9 along a, with a harmonic mean of 0.33. Their density-of-states mass, with all bands and valleys, is 6.39 mₑ. At the edge's own wavevector, the next band of its spin lies 0.16 eV higher. Among the states within 0.1 eV of the edge, that vertical distance falls to about 0.04 eV.", "The gap of these bands, 0.76 eV, is well under HSE06's, 2.22, so a light band's mass is probably too light.", "The magnetic cell is twice as large as the crystal's primitive cell. That folds the bands, so the next band can be the same one, brought from another wavevector.", "The remaining notes are on the crystal's structure and ground state.", "The ground state leaves out spin–orbit coupling, which is strong on Ru, and can change or remove the moments, and with them the order and any gap."]}, "run_times": {"this_property": ["r²SCAN+rVV10 single point with band energies, 6 runs (8 atoms, 448 k-points, spin-polarised): from 6 s (bands at 1 k-point) to 12 s (bands at 320 k-points) on 16 vCPUs (AMD EPYC), summing to 62 s.", "BoltzTraP2, band interpolation and Boltzmann transport (8 atoms, 8 bands, 669 irreducible k-points): 11 s on 4 vCPUs (AMD EPYC).", "Together these used 17 vCPU-minutes."]}}